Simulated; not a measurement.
{"formula": "ZrSiO4", "space_group": "I4_1/amd", "property": "electric field gradients and quadrupole couplings", "method": {"name": "r²SCAN", "program": "dft", "known_error": "In our tests on 74 crystals, 83 quadrupole couplings of various elements lay typically 10% from the measured ones, and within 25% four times in five, though small ones can be far off."}, "notes": ["The gradients are for atoms at rest. Vzz is the tensor's principal value of largest size. A coupling is the size of eQVzz/h, for the isotope's tabulated quadrupole moment Q (Stone, IAEA, INDC(NDS)-0833, 2021).", "The remaining notes are on the crystal's structure and ground state.", "The gap in r²SCAN is typically 20 to 30% too narrow, by our tests."], "caution": "Some of these results are doubtful; see the notes after them.", "structure": {"origin_choice": 2, "cell": {"a": 6.624, "c": 5.988}, "sites": [["Zr", "4a", 0, 0.75, 0.125], ["Si", "4b", 0, 0.25, 0.375], ["O", "16h", 0, 0.066, 0.1959]], "relaxed_in": "r²SCAN", "starting_structure": "a measured one from the Crystallography Open Database"}, "values": {"sites": {"Zr": {"Vzz_1e21_V_per_m2": 4.95, "asymmetry": 0.0, "isotope": "91Zr", "quadrupole_coupling_size_MHz": 21.1, "highest_NQR_line_MHz": 6.32}, "Si": {"Vzz_1e21_V_per_m2": -2.17, "asymmetry": 0.0}, "O": {"Vzz_1e21_V_per_m2": 4.59, "asymmetry": 0.81, "Vzz_axis": "towards a neighbouring Si", "isotope": "17O", "quadrupole_coupling_size_MHz": 2.84, "highest_NQR_line_MHz": 0.775}}}, "ground_state": {"method": "r²SCAN", "program": "dft", "energy_above_hull_meV_per_atom": 0, "magnetic_order": "none"}, "notes_on_the_results": {"notes": ["By Löwdin's projections, O's p orbital along the axis of Vzz holds 1.63 electrons, and the two across it 1.74 each on average. These counts move charge from anions to cations, so they compare only between sites with like neighbours, and to about 0.03 electron. So small an imbalance says little about the gradient.", "Where the asymmetry is near 1, Vzz's sign and axis say little."]}, "run_times": {"this_property": ["r²SCAN single point with electric field gradients (12 atoms, 7×7×7 k-mesh): 12 s on 4 vCPUs (AMD EPYC).", "r²SCAN single point (12 atoms, 7×7×7 k-mesh): 19 s on 4 vCPUs (Intel Xeon).", "Together these used 2.1 vCPU-minutes."]}}